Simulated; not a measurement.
{"formula": "WS1.5Se0.5", "space_group": "P6_3/mmc", "property": "random alloy", "of": {"alloy": "W(S1-xSex)2", "x": 0.25}, "method": {"name": "r²SCAN+rVV10 on a special quasirandom cell of 108 atoms, at 0 K and without the entropy of mixing; the gap is HSE06's without spin–orbit coupling, self-consistent on one k-point, plus what a dense mesh adds in the end members, and with degenerate band edges averaged", "program": "The DFT code, and icet 4.0 for the arrangement", "known_error": "In our tests on 150 semiconductors to which it gave 1 to 4 eV, HSE06 missed the measured gap by 0.3 eV on average, and was up to about 1 eV too narrow in ionic ones; in 15 alloys, mostly of tetrahedral semiconductors, its bowing was 0.2 eV off on average."}, "notes": ["The gap with spin–orbit coupling is HSE06's, less the 0.06 eV that the coupling takes from the end members' gaps in r²SCAN+rVV10, in proportion.", "The distances are means over each shared site's 3 nearest atoms.", "The formation energy is relative to bcc W, orthorhombic S₈ and trigonal Se.", "Coordinates of k are in the reciprocal axes of the conventional cell."], "values": {"band_gap_eV": 1.56, "band_gap_with_spin_orbit_eV": 1.5, "gap_type": "indirect", "valence_top_at": "Γ", "conduction_bottom_at": "near k = (0.17, 0.17, 0)", "least_direct_gap_eV": 2.15, "gaps_to_the_conduction_edge_at_other_points_eV": {"K": 1.7}, "bowing_at_this_x_eV": -0.02, "end_members_gaps_in_this_structure_eV": {"WS2": 1.57, "WSe2": 1.51}, "mixing_energy_meV_per_atom": 1.9, "interaction_parameter_eV_per_shared_site": 0.015, "formation_energy_eV_per_atom": -0.839, "density_g_per_cm3": 7.98, "volume_Å3_per_atom": 18.83, "volume_above_vegards_law_percent": 0.5, "mean_nearest_neighbour_distances_Å": {"W–S": 2.41, "W–Se": 2.53}}, "structure": {"cell": {"a": 3.2, "c": 12.737}, "sites": [["W", "2c", "1/3", "2/3", 0.25], [{"S": 0.75, "Se": 0.25}, "4f", "1/3", "2/3", 0.6252]], "relaxed_in": "r²SCAN+rVV10", "starting_structure": "one between the relaxed WS2 and WSe2, both begun in the structure of WS2, which is a measured one from the Crystallography Open Database"}, "ground_state": {"method": "r²SCAN+rVV10", "program": "dft", "energy_above_hull_meV_per_atom": 2}, "notes_on_the_results": {"notes": ["The structure is the supercell's average, in WS2's symmetry, and the atoms lie up to 0.15 Å from its sites. A learned potential took the relaxation's first steps, and DFT finished it.", "Another structure of this formula, one from the Materials Project in space group P3m1, lies 25 meV per atom above the crystal."]}, "run_times": {"this_property": ["r²SCAN+rVV10 single point, 5 runs (6 atoms): from 3 s (72 k-points) to 26 s (98 k-points, spin-polarised) on 4 vCPUs, summing to 63 s.", "r²SCAN+rVV10 relaxation, 5 runs (6 atoms): from 14 s (98 k-points, 2 steps) to 48 s (98 k-points, 11 steps) on 4 vCPUs, summing to 2.6 min.", "r²SCAN+rVV10 relaxation (108 atoms, 2×2×2 k-mesh, 5 steps): 9.1 min on 16 vCPUs (AMD EPYC).", "r²SCAN+rVV10 single point with band energies, 7 runs (6 atoms): from 7 s (98 k-points, bands at 79 k-points) to 13 s (98 k-points, bands at 70 k-points) on 4 vCPUs, summing to 66 s.", "r²SCAN+rVV10 single point with band energies (108 atoms, 1 k-point, bands at 5 k-points): 6.8 min on 16 vCPUs (Intel Xeon).", "r²SCAN+rVV10+SOC single point with band energies, 3 runs (6 atoms): from 15 s (72 k-points, bands at 10 k-points) to 47 s (18 k-points, bands at 3 k-points) on 4 vCPUs, summing to 87 s.", "The learned potential PET-MAD, first guess at the structure, which DFT may not use (6 atoms): 12 s on 4 vCPUs (Intel Xeon).", "The learned potential PET-MAD, relaxations of the shaken end members, with the choice of their supercell (108 atoms): 31 s on 4 vCPUs (Intel Xeon).", "HSE06 single point with band energies, 4 runs (6 atoms, bands at 3 k-points): from 12 s to 66 s (both of those: 18 k-points) on 16 vCPUs (AMD EPYC), summing to 2.0 min.", "icet and the learned potential PET-MAD, search for a special quasirandom structure, and its relaxation to start DFT from (108 atoms): 36 s on 4 vCPUs (Intel Xeon).", "HSE06 single point with unfolded bands (108 atoms, 1 k-point, bands at 3 k-points): 45 min on 32 vCPUs (Intel Xeon).", "Together these used 30 vCPU-hours.", "Of these, the runs added for a random alloy's supercell used 30 vCPU-hours.", "Its runs, timed or not, include those on its pure end members."]}}